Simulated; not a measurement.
{"formula": "YbP", "space_group": "Fm-3m", "property": "orbital make-up of the electronic states", "method": {"name": "r²SCAN, with Löwdin's projections of the states", "program": "our DFT code", "known_error": "In our tests on 61 crystals, our DFT code and VASP agreed within 0.05 eV on a centre and 1 point on a share nine times in ten, but another choice of orbitals often changes a share by 10 to 60% of itself, and typically moves a centre by 0.1 eV, or by 0.3 for an early metal's d and 0.7 for a metal's p."}, "notes": ["Our DFT code projects the states on free atoms' orbitals, made orthogonal by Löwdin's method, and our own script averages over energy, so counts and shares are approximate.", "A shell's centre is the mean energy of the middle 80% of its filled states, over all its element's atoms, and its marks are the means around their 10% and 90% points. Its count includes its share of the bonds, so a formally empty shell has one too.", "Energies are from the Fermi level, and states are counted down to −12 eV, or −17 for Yb 5d and P 3p. A shell may have gaps between its marks, so its centre is a mean and needn't be a level. Weight in a distant band can pull a mark far out, and the centre too.", "Densities of states are of both spins, and are converged to about 5%, except beside narrow peaks and in dips. Those at the Fermi level are averaged over about 0.1 eV, so beside a steep edge they take in its tail.", "The rest of the states lies in shells that aren't named, such as most elements' outer s, or in no orbital, as between the atoms. Most metals' empty p shells aren't projected on, so their neighbours' counts and shares take in part of that weight.", "The d shell of Yb is wide enough to take in part of the neighbours' states, so its weight in the filled states and at the Fermi level can be too high.", "These states are calculated without spin–orbit coupling, which would split Yb 4f.", "The remaining notes are on the crystal's structure and ground state.", "r²SCAN binds trivalent Yb too weakly, by about 0.6 eV for each Yb atom beyond its usual error, and divalent YbCl₂ by 0.4, in our tests against measurement. It also puts Yb's filled 4f levels too high, which narrows the gap of a compound of divalent Yb or closes it.", "r²SCAN can give a metal moments that are too large, or that the real one lacks, and can choose the wrong order."], "caution": "The crystal's structure or ground state is in some doubt; see the notes after the results.", "values": {"filled_shells": {"Yb 5d": {"electrons_per_atom": 2.0, "centre_eV": null, "lower_mark_eV": null, "upper_mark_eV": -0.6}, "Yb 4f": {"electrons_per_atom": 13.4, "centre_eV": -0.95, "lower_mark_eV": -1.7, "upper_mark_eV": -0.4}, "P 3p": {"electrons_per_atom": 3.7, "centre_eV": -1.66, "lower_mark_eV": -3.1, "upper_mark_eV": -0.5}}, "mean_states_per_eV_per_atom_in_ranges_from_the_fermi_level": {"−1.5 to 0 eV": 4.85, "−0.3 to 0 eV": 1.62, "0 to 0.3 eV": 1.27, "0 to 1.5 eV": 0.36}, "shares_at_the_fermi_level_percent": {"Yb 4f": 80, "P 3p": 13, "Yb 5d": 6, "the rest": 1}}, "structure": {"cell": {"a": 5.606}, "sites": [["Yb", "4a", 0, 0, 0], ["P", "4b", 0.5, 0.5, 0.5]], "relaxed_in": "r²SCAN", "starting_structure": "a calculated one from the Materials Project"}, "ground_state": {"method": "r²SCAN", "program": "our DFT code", "energy_above_hull_meV_per_atom": 0, "magnetic_order": "antiferromagnetic"}, "notes_on_the_results": {"notes": ["Part of Yb 5d lies far down, among the s bands, which pull its lower mark down to −9.2 eV, and can pull its centre too, which comes out at −3.24 eV, so neither is given as a value.", "Within 1.5 eV of the Fermi level the density of states, per eV and atom and averaged over about 0.1 eV, is highest (8.00) at −1.25 eV. It stays above half of that from −1.53 to −0.78 eV, which reaches beyond those 1.5 eV. Within 1.5 eV of the Fermi level it is lowest (0.059) at +1.15 eV.", "The remaining notes are on the crystal's structure and ground state.", "Learned potentials relaxed some other structures of this formula and put them higher, and DFT didn't calculate them, so one may still be lower.", "Spin–orbit coupling takes the ground state's density of states at the Fermi level from 2.27 to 3.13 per eV per atom. So large a change may come from a sharp peak, and is then unreliable.", "Spin–orbit coupling takes the ground state's largest spin moment from 0.53 to 0.34 μB."]}, "run_times": {"this_property": ["Our DFT code, r²SCAN single point with density of states (4 atoms, 567 k-points, 3,468-point k-mesh for the density of states, spin-polarised): 36 s on 16 vCPUs (AMD EPYC)."]}}